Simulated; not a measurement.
{"formula": "Li2ZnSnSe4", "space_group": "Pc", "property": "point defect", "of": {"defect": "Cr on Sn's site"}, "method": {"name": "HSE06 supercell at one k-point, with the atoms held where r²SCAN left them after a search in PBEsol, and corrected for its size", "program": "VASP 6.6.1, with our DFT code for the band gap and the permittivities, and pydefect 0.10.1 for the correction", "known_error": "Twelve levels of V to Ni in five semiconductors, none an oxide or halide, lay 0.2 eV too near the valence band on average and up to 0.75."}, "notes": ["Charges from +2 to −2 were calculated, in a supercell of 48 atoms whose images lie 9.8 Å apart. There, at one mean-value k-point, away from Γ, VASP relaxed 26 defect structures with PBEsol, and then, with r²SCAN, the best at each charge that the defect held. A relaxation stops, often at its first step in the second functional, once it is predicted to gain under 4 meV more in the first or 8 meV in the second, and that gain is counted. One that runs out of steps may have up to 50 meV left. The size correction (after Kumagai and Oba) uses a static permittivity of 7.5 to 8.3 by axis.", "Only the nearest neighbours are listed, so longer bonds may be left out.", "The remaining notes are on the crystal's structure and ground state.", "The gap in r²SCAN is typically 20 to 30% too narrow, by our tests."], "caution": "Some of these results are doubtful; see the notes after them.", "values": {"host_band_gap_eV": 2.57, "stable_charges": [0, -1, -2], "transition_levels": [{"charges": "0/-1", "above_valence_band_eV": 1.35, "below_conduction_band_eV": 1.23}, {"charges": "-1/-2", "above_valence_band_eV": 2.43, "below_conduction_band_eV": 0.14}]}, "structure": {"cell": {"a": 6.732, "b": 7.068, "c": 10.738, "beta": 128.78}, "sites": [["Li", "2a", 0, 0.1598, 0], ["Li", "2a", 0.2534, 0.335, 0.755], ["Zn", "2a", 0.7475, 0.3249, 0.2509], ["Sn", "2a", 0.4995, 0.1729, 0.5028], ["Se", "2a", 0.1166, 0.1822, 0.4982], ["Se", "2a", 0.382, 0.3277, 0.2515], ["Se", "2a", 0.6275, 0.1673, 0.0086], ["Se", "2a", 0.8689, 0.3455, 0.7507]], "relaxed_in": "r²SCAN", "starting_structure": "a measured one from the Crystallography Open Database"}, "ground_state": {"method": "r²SCAN", "program": "our DFT code", "energy_above_hull_meV_per_atom": 0, "magnetic_order": "none"}, "notes_on_the_results": {"notes": ["VASP then ran HSE06 on five of the defect's structures and on the perfect cell, with the atoms held. Those are the states that were stable in r²SCAN or might become so, with any other spin that lay lowest in PBEsol but that neither of the two could hold, and the hybrid hasn't tested any other charge. The valence-band top is the perfect cell's highest level, moved by r²SCAN's step from its k-point to the true top, and the gap of 2.6 eV is HSE06's by our DFT code. These values leave out spin–orbit coupling, which narrows the ground state's gap by 0.10 eV.", "As the Fermi level rises through the gap, the defect's charge goes from 0 to −1, then −2. (0/−1) lies 1.35 eV above the valence-band top and 1.23 eV below the conduction-band bottom. (−1/−2) lies 2.43 eV above the valence-band top and 0.14 eV below the conduction-band bottom. No positive state was found to be stable in the gap (though the crossing (+1/0) lies only 0.07 eV inside the valence band).", "Counting from the valence-band top, the study from r²SCAN's energies, in the same gap, has (+1/0) at 0.28 eV; (0/−1) at 1.69 eV.", "At a charge of 0, with two unpaired electrons and 82% of the atoms' spin on one Cr, it has 4 Se at 2.35 Å, where Sn had 4 Se at 2.54 Å. At a charge of −1, with three unpaired electrons and 90% of the atoms' spin on one Cr, it has 4 Se at 2.43 Å, where Sn had 4 Se at 2.54 Å. At a charge of −2, with four unpaired electrons and 96% of the atoms' spin on one Cr, it has 4 Se at 2.50 to 2.54 Å, where Sn had 4 Se at 2.54 Å.", "Where Cr has a partly filled d or f shell, its levels are less sure, since its structures and spins come from semilocal functionals, and a hybrid too can misplace such a shell. That near the conduction-band bottom, and at so high a charge, (−1/−2) may not lie in the gap at all, given the error of the correction for the cell's size.", "HSE06 often makes so wide a gap too narrow, by a few tenths of an eV or, in the widest, by over 2 eV, so levels may lie further from one edge or both than is given, and one just inside the true gap may be missed."]}, "run_times": {"this_property": ["Our DFT code, r²SCAN single point (16 atoms, 36 k-points): 26 s on 4 vCPUs (Intel Xeon).", "Our DFT code, HSE06 single point with band energies (16 atoms, 36 k-points, bands at 3 k-points): 4.6 min on 16 vCPUs (Intel Xeon).", "Our DFT code, r²SCAN single point with band energies (16 atoms, 54 k-points, bands at 4 k-points): 28 s on 4 vCPUs (Intel Xeon).", "Our DFT code, r²SCAN DFPT Γ-point phonons, permittivity and Born charges with their ground state (16 atoms, 36 k-points, further k-points of its own for the field's response): 2.0 min on 16 vCPUs (AMD EPYC).", "pydefect, finite-size charge corrections, 28 runs: 2 to 3 s each on 4 vCPUs, summing to 62 s.", "Its runs, timed or not, include those on the perfect crystal, and the semilocal search for the defect's structures."]}}